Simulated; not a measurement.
{"formula": "GaAs", "space_group": "P6_3mc", "property": "orbital make-up of the electronic states", "method": {"name": "r²SCAN, with Löwdin's projections of the states", "program": "our DFT code", "known_error": "In our tests on 61 crystals, our DFT code and VASP agreed within 0.05 eV on a centre and 1 point on a share nine times in ten, but another choice of orbitals often changes a share by 10 to 60% of itself, and typically moves a centre by 0.1 eV, or by 0.3 for an early metal's d and 0.7 for a metal's p."}, "notes": ["Our DFT code projects the states on free atoms' orbitals, made orthogonal by Löwdin's method, and our own script averages over energy, so counts and shares are approximate.", "A shell's centre is the mean energy of the middle 80% of its filled states, over all its element's atoms, and its marks are the means around their 10% and 90% points. Its count includes its share of the bonds, so a formally empty shell has one too.", "Energies are from the valence-band top, and states are counted down to −17 eV. A shell may have gaps between its marks, so its centre is a mean and needn't be a level. Weight in a distant band can pull a mark far out, and the centre too.", "The shares of the highest filled and the lowest empty state are means over any states that are degenerate with them. Those within 0.3 eV can differ, since a flatter band nearby can outweigh that state.", "The rest of the states lies in shells that aren't named, such as most elements' outer s, or in no orbital, as between the atoms."], "caution": "Some of these results are doubtful; see the notes after them.", "structure": {"cell": {"a": 3.994, "c": 6.587}, "sites": [["Ga", "2b", "1/3", "2/3", 0], ["As", "2b", "1/3", "2/3", 0.3739]], "relaxed_in": "r²SCAN", "starting_structure": "a calculated one from the Open Quantum Materials Database"}, "values": {"filled_shells": {"Ga 4s": {"electrons_per_atom": 1.1, "centre_eV": -7.09, "lower_mark_eV": -12.0, "upper_mark_eV": -3.8}, "Ga 4p": {"electrons_per_atom": 1.8, "centre_eV": null, "lower_mark_eV": null, "upper_mark_eV": -1.5}, "As 4s": {"electrons_per_atom": 1.4, "centre_eV": -11.12, "lower_mark_eV": -12.8, "upper_mark_eV": -6.9}, "As 4p": {"electrons_per_atom": 3.6, "centre_eV": -3.15, "lower_mark_eV": -6.6, "upper_mark_eV": -1.2}}, "shares_within_0.3_eV_of_the_valence_band_top_percent": {"As 4p": 85, "Ga 4p": 13, "the rest": 2}, "shares_within_0.3_eV_of_the_conduction_band_bottom_percent": {"Ga 4s": 44, "As 4s": 28, "Ga 4p": 15, "As 4p": 10, "the rest": 2}, "shares_of_the_highest_filled_state_percent": {"As 4p": 89, "Ga 4p": 10, "the rest": 2}, "shares_of_the_lowest_empty_state_percent": {"Ga 4s": 59, "As 4s": 39, "Ga 4p": 1}}, "ground_state": {"method": "r²SCAN", "program": "our DFT code", "energy_above_hull_meV_per_atom": 11, "magnetic_order": "none"}, "notes_on_the_results": {"notes": ["Part of Ga 4p lies far down, among the s bands, which pull its lower mark down to −11.5 eV, and can pull its centre too, which comes out at −4.60 eV, so neither is given as a value.", "At the conduction-band bottom the band is so light that few k-points lie near it, so the shares within 0.3 eV of it may be off by 10 points.", "The remaining notes are on the crystal's structure and ground state.", "The crystal lies 11 meV per atom above another structure of this formula, a measured one (COD 9008845) in space group F-43m.", "At its size, the gap in r²SCAN is typically 20 to 40% too narrow, by our tests, and can be under half the real one."]}, "run_times": {"this_property": ["Our DFT code, r²SCAN single point with density of states (4 atoms, 405 k-points, 2,304-point k-mesh for the density of states): 9 s on 4 vCPUs (AMD EPYC)."]}}